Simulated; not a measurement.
{"formula": "Cu2AuAlSe4", "space_group": "I-42m", "property": "optical response and colour of a metal", "method": {"name": "r²SCAN", "program": "dft", "known_error": "In our tests on 21 metals, its reflectance near 633 nm missed the measured one by 4 percentage points in the median, but by 19 to 28 in copper, TiN and AuAl₂, and in an earlier test by 38 in VN."}, "notes": ["The spectrum is that of independent particles, without local fields or spin–orbit coupling. The free electrons' damping isn't calculated, but taken as 0.1 eV. The transitions between bands are smeared by 0.1 eV, and their lifetimes, which would smooth peaks and dips, are left out.", "A reflectance is a flat surface's at normal incidence, and the colour is that of its mirror reflection in daylight. They and ε are means over polarisations. The film is free-standing and has that mean ε, and the sunlight is AM1.5G. The sphere is far smaller than the wavelength, and a value for a range is a mean over photon energy. The dip is the lowest clear local minimum from 390 to 750 nm, and its place is only rough.", "r²SCAN puts the filled d bands of Cu too high, so any transitions from them begin too low, in a true metal by some tenths of an eV.", "The lowest plasmon is taken as the first energy at which ε₁ rises through zero with an ε₂ under 2, or under 5 if that zero is sharp. The strongest peak of energy loss can lie far higher."], "values": {"unscreened_plasma_energy_of_free_electrons_eV": 2.94, "polarisation_of_plasmon_and_onset": "none, as they are those of the mean ε", "lowest_plasmon_eV": 1.93, "interband_onset_eV": null, "width_of_clear_window_above_plasmon_eV": 1.1, "reflectance_percent": {"450 nm": 13, "550 nm": 6, "633 nm": 11, "650 nm": 25}, "permittivity_at_633_nm": {"ε1": 0.23, "ε2": 0.73}, "dip_in_reflectance": {"wavelength_nm": 600, "reflectance_percent": 2}, "interband_ε2": {"0.5 eV": 44, "0.75 eV": 22, "1 eV": 11, "1.25 eV": 5.2, "1.5 eV": 2.1, "2 eV": 0.56, "3 eV": 0.75, "5 eV": 10}, "colour_CIELAB": {"L*": 30, "a*": 13, "b*": -22, "C*": 25}, "sunlight_absorbed_by_an_opaque_piece_percent": 55, "daylight_through_a_10_nm_film_percent": 92, "width_of_hyperbolic_range_eV": 0.0, "absorption_of_a_small_sphere_in_water_um2_per_um3": {"400 to 700 nm": 6.6, "700 to 1350 nm": 32}, "mean_interband_ε2_from_800_to_2500_nm": 14}, "structure": {"cell": {"a": 5.673, "c": 11.023}, "sites": [["Cu", "4d", 0, 0.5, 0.25], ["Au", "2a", 0, 0, 0], ["Al", "2b", 0, 0, 0.5], ["Se", "8i", 0.2377, 0.2377, 0.3677]], "relaxed_in": "r²SCAN", "starting_structure": "a calculated one from the Alexandria database"}, "ground_state": {"method": "r²SCAN", "program": "dft", "energy_above_hull_meV_per_atom": 79, "magnetic_order": "none"}, "notes_on_the_results": {"notes": ["The free electrons' plasma energy is 2.94 eV (3.0 across c and 2.9 along c). With the transitions between bands, the lowest plasmon lies at 1.93 eV, where the mean ε₁ rises through zero and ε₂, with the free electrons' part, is 0.79. By axis, the lowest plasmons are: 1.93 eV across c and 1.95 eV along c.", "Up to 8 eV, the mean ε₂ of the transitions between bands has local peaks of 0.75 at 2.4 eV and 10 at 5.1 eV. It is already over 1 at 0.3 eV, the lowest energy that is looked at, so no onset is given. But it falls under 1 higher up. Counting only energies below 5 eV, it stays there longest from 1.84 eV, and that stretch ends at 3.04 eV. It stays under 1 from the plasmon up to 3.04 eV, which is a clear window of 1.10 eV.", "At 633 nm, depending on the polarisation, it reflects 10% across c and 14% along c, a contrast of 4 points.", "Between 0.5 and 5 eV, a small sphere of it in water absorbs with its most prominent peak at 1.61 eV, where its cross-section for each volume is 95 μm² per μm³ and ε is −3.2 + 1.7i. The sphere's plasmon needs ε₁ near −3.5 and a small ε₂.", "From 7.92 eV to 8 eV, the highest that is looked at, ε₁ is negative for one polarisation and positive for another. But to count as hyperbolic it has to be larger in size than ε₂ in both, and no such range is 0.05 eV wide. Within that stretch it comes nearest at 7.95 eV, where ε is 0.27 + 6.9i across c and −0.50 + 9.0i along c."]}, "run_times": {"this_property": ["r²SCAN single point with independent-particle optics (8 atoms, 392 k-points, 196-point k-mesh for the optics, 114 bands, k·p interpolation between the k-points): 68 s on 4 vCPUs (AMD EPYC)."]}}